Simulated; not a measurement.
{"material": "amorphous Ga₀.₈Al₀.₂O₁.₀₉N₀.₂₇ on 4H-SiC", "family": "amorphous insulators on GaN and silicon carbide", "design": {"channel": "4H-SiC", "host": "Ga", "guest": "Al", "share": 0.2, "nitrogen": 0.2}, "what": "one periodic stack of amorphous Ga₀.₈Al₀.₂O₁.₀₉N₀.₂₇ and 4H-SiC(0001), with two interfaces", "formula": "Al10Ga40C120H24N16O63Si120", "method": "Quenched from the melt with the learned potential PET-MAD, and partly relaxed in r²SCAN with the channel's inner planes held. The barriers use this stack's line-up, HSE06 edges for the channel, and dielectric-dependent PBE0 edges for the vibrating glass. The channel is two mirrored halves, whose backs are capped with hydrogen and face each other across a gap.", "check_against_measurements": {"summary": "Barriers for holes were compared with 18 photoemission values from three groups, mostly of simple oxides on GaN. A change of insulator within one group's values was 0.63 eV off, against 1.03 eV for predicting no change, but among the metal oxides alone it was hardly better than predicting no change. Barriers for electrons failed the same check (1.6 eV off, no better than no change), and oxynitrides, the interface's own dipole and the other properties are unchecked.", "properties": {"barrier for holes": {"bar": "missed, with an error in a change of 0.63 eV, where 0.5 was allowed and predicting no change gives 1.03", "least_change_taken_as_resolved": "0.65 eV"}}, "failed": {"barrier for electrons": "an error in a change of 1.63 eV, against a bar of 0.50 and 1.60 for predicting no change"}}, "known_limit": "Against 12 measured cases on GaN and SiC, ten of this method's conduction edges were within about 0.8 eV, as often high as low. MgO's was about 3 eV too low, and that of an oxide of Al and Ti 1.5 eV too high. So a change in the barrier for electrons between insulators was no better than predicting none.", "caveats": ["By our own rule, a cell is partly crystallised if its cations' strongest Bragg peak is over half a perfect crystal's. Glassy ones have 0.15 to 0.4 of it, and some lie between.", "The hybrid's gaps of these glasses can miss those of real films by about 2 eV either way. Silica's is 9.9 eV against a measured 8.9 (Afanas'ev and Stesmans, 2000), and MgO's barriers on GaN are 2.3 eV for holes and 0.1 for electrons, against a measured 1.2 and 2.8 (Supardan and colleagues, 2019)."], "quench_ps": 13.8, "partly_crystallised": false, "strongest_bragg_peak_of_the_cations": 0.237, "barriers_ev": {"electrons": -0.996, "holes": 2.05}, "r2scan_gap_at_one_k_point_ev": 1.779, "largest_force_left_ev_angstrom": 0.053, "structure_from_learned_potential": {"lattice_angstrom": [[9.228, 5.328, 0.0], [-9.228, 5.328, 0.0], [0.0, 0.0, 45.319]], "sites_fractional": [["Si", 0.9942, 0.4996, 0.6064], ["Si", 0.1618, 0.8352, 0.6063], ["Si", 0.9966, 0.0002, 0.6046], ["Si", 0.1647, 0.3354, 0.6037], ["Si", 0.3258, 0.6669, 0.6033], ["Si", 0.3318, 0.1651, 0.6035], ["Si", 0.4957, 0.5001, 0.6046], ["Si", 0.6551, 0.8293, 0.6064], ["Si", 0.4953, 0.9977, 0.6042], ["Si", 0.66, 0.3283, 0.6057], ["Si", 0.8303, 0.6699, 0.6066], ["Si", 0.8332, 0.167, 0.6053], ["C", 0.1587, 0.667, 0.5914], ["C", 0.3284, 0.9981, 0.5906], ["C", 0.1644, 0.1674, 0.591], ["C", 0.3296, 0.5008, 0.5902], ["C", 0.4941, 0.8317, 0.5902], ["C", 0.4976, 0.3327, 0.5908], ["C", 0.6641, 0.6665, 0.5916], ["C", 0.8283, 0.9976, 0.5918], ["C", 0.6653, 0.1657, 0.5912], ["C", 0.8274, 0.4995, 0.5929], ["C", 0.9966, 0.8338, 0.5913], ["C", 0.9982, 0.3354, 0.591], ["Si", 0.1648, 0.6669, 0.5495], ["Si", 0.3321, 0.9991, 0.5491], ["Si", 0.1661, 0.1667, 0.5491], ["Si", 0.3328, 0.5001, 0.5489], ["Si", 0.4994, 0.8331, 0.5491], ["Si", 0.5002, 0.3334, 0.5492], ["Si", 0.6667, 0.6668, 0.5497], ["Si", 0.832, 0.9992, 0.5498], ["Si", 0.6667, 0.1666, 0.5495], ["Si", 0.8321, 0.5001, 0.5501], ["Si", 0.9992, 0.8332, 0.5495], ["Si", 0.9998, 0.3341, 0.5493], ["C", 0.1667, 0.5, 0.5354], ["C", 0.3333, 0.8333, 0.5354], ["C", 0.1667, 1.0, 0.5354], ["C", 0.3333, 0.3333, 0.5354], ["C", 0.5, 0.6667, 0.5354], ["C", 0.5, 0.1667, 0.5354], ["C", 0.6667, 0.5, 0.5354], ["C", 0.8333, 0.8333, 0.5354], ["C", 0.6667, 1.0, 0.5354], ["C", 0.8333, 0.3333, 0.5354], ["C", 0.0, 0.6667, 0.5354], ["C", 0.0, 0.1667, 0.5354], ["Si", 0.1667, 0.5, 0.4936], ["Si", 0.3333, 0.8333, 0.4936], ["Si", 0.1667, 1.0, 0.4936], ["Si", 0.3333, 0.3333, 0.4936], ["Si", 0.5, 0.6667, 0.4936], ["Si", 0.5, 0.1667, 0.4936], ["Si", 0.6667, 0.5, 0.4936], ["Si", 0.8333, 0.8333, 0.4936], ["Si", 0.6667, 1.0, 0.4936], ["Si", 0.8333, 0.3333, 0.4936], ["Si", 0.0, 0.6667, 0.4936], ["Si", 0.0, 0.1667, 0.4936], ["C", 0.1667, 0.6667, 0.4797], ["C", 0.3333, 0.0, 0.4797], ["C", 0.1667, 0.1667, 0.4797], ["C", 0.3333, 0.5, 0.4797], ["C", 0.5, 0.8333, 0.4797], ["C", 0.5, 0.3333, 0.4797], ["C", 0.6667, 0.6667, 0.4797], ["C", 0.8333, 0.0, 0.4797], ["C", 0.6667, 0.1667, 0.4797], ["C", 0.8333, 0.5, 0.4797], ["C", 0.0, 0.8333, 0.4797], ["C", 0.0, 0.3333, 0.4797], ["Si", 0.1667, 0.6667, 0.438], ["Si", 0.3333, 0.0, 0.438], ["Si", 0.1667, 0.1667, 0.438], ["Si", 0.3333, 0.5, 0.438], ["Si", 0.5, 0.8333, 0.438], ["Si", 0.5, 0.3333, 0.438], ["Si", 0.6667, 0.6667, 0.438], ["Si", 0.8333, 0.0, 0.438], ["Si", 0.6667, 0.1667, 0.438], ["Si", 0.8333, 0.5, 0.438], ["Si", 0.0, 0.8333, 0.438], ["Si", 0.0, 0.3333, 0.438], ["C", 1.0, 0.5, 0.4243], ["C", 0.1667, 0.8333, 0.4243], ["C", 0.0, 0.0, 0.4243], ["C", 0.1667, 0.3333, 0.4243], ["C", 0.3333, 0.6667, 0.4243], ["C", 0.3333, 0.1667, 0.4243], ["C", 0.5, 0.5, 0.4243], ["C", 0.6667, 0.8333, 0.4243], ["C", 0.5, 1.0, 0.4243], ["C", 0.6667, 0.3333, 0.4243], ["C", 0.8333, 0.6667, 0.4243], ["C", 0.8333, 0.1667, 0.4243], ["Si", 1.0, 0.5, 0.3825], ["Si", 0.1667, 0.8333, 0.3825], ["Si", 0.0, 0.0, 0.3825], ["Si", 0.1667, 0.3333, 0.3825], ["Si", 0.3333, 0.6667, 0.3825], ["Si", 0.3333, 0.1667, 0.3825], ["Si", 0.5, 0.5, 0.3825], ["Si", 0.6667, 0.8333, 0.3825], ["Si", 0.5, 1.0, 0.3825], ["Si", 0.6667, 0.3333, 0.3825], ["Si", 0.8333, 0.6667, 0.3825], ["Si", 0.8333, 0.1667, 0.3825], ["C", 0.1667, 0.6667, 0.3685], ["C", 0.3333, 0.0, 0.3685], ["C", 0.1667, 0.1667, 0.3685], ["C", 0.3333, 0.5, 0.3685], ["C", 0.5, 0.8333, 0.3685], ["C", 0.5, 0.3333, 0.3685], ["C", 0.6667, 0.6667, 0.3685], ["C", 0.8333, 0.0, 0.3685], ["C", 0.6667, 0.1667, 0.3685], ["C", 0.8333, 0.5, 0.3685], ["C", 0.0, 0.8333, 0.3685], ["C", 0.0, 0.3333, 0.3685], ["H", 0.1667, 0.6667, 0.3449], ["H", 0.3333, 0.0, 0.3449], ["H", 0.1667, 0.1667, 0.3449], ["H", 0.3333, 0.5, 0.3449], ["H", 0.5, 0.8333, 0.3449], ["H", 0.5, 0.3333, 0.3449], ["H", 0.6667, 0.6667, 0.3449], ["H", 0.8333, 0.0, 0.3449], ["H", 0.6667, 0.1667, 0.3449], ["H", 0.8333, 0.5, 0.3449], ["H", 0.0, 0.8333, 0.3449], ["H", 0.0, 0.3333, 0.3449], ["Si", 0.0068, 0.5087, 0.9979], ["Si", 0.1707, 0.8387, 0.0011], ["Si", 0.0011, 0.0064, 0.0003], ["Si", 0.1682, 0.3324, 0.9983], ["Si", 0.3366, 0.671, 0.002], ["Si", 0.3314, 0.1668, 0.0007], ["Si", 0.4987, 0.5023, 0.9982], ["Si", 0.6668, 0.8337, 0.0006], ["Si", 0.5001, 0.0058, 0.0006], ["Si", 0.6701, 0.3397, 0.9999], ["Si", 0.8342, 0.6697, 0.999], ["Si", 0.8299, 0.1685, 0.0004], ["C", 0.1692, 0.6708, 0.0146], ["C", 0.335, 0.0038, 0.0151], ["C", 0.1668, 0.1686, 0.0146], ["C", 0.3333, 0.5008, 0.0133], ["C", 0.5025, 0.8388, 0.0142], ["C", 0.5007, 0.3361, 0.0128], ["C", 0.6663, 0.6669, 0.0137], ["C", 0.8335, 0.003, 0.0141], ["C", 0.667, 0.172, 0.0141], ["C", 0.8372, 0.5041, 0.0131], ["C", 0.0004, 0.8373, 0.0128], ["C", 0.0012, 0.3363, 0.0117], ["Si", 0.1667, 0.667, 0.0558], ["Si", 0.3336, 0.0006, 0.0561], ["Si", 0.1665, 0.1669, 0.0558], ["Si", 0.3334, 0.4996, 0.0552], ["Si", 0.5005, 0.8344, 0.0557], ["Si", 0.5004, 0.3342, 0.0551], ["Si", 0.6663, 0.6662, 0.0552], ["Si", 0.8336, 0.0005, 0.0557], ["Si", 0.6668, 0.168, 0.0557], ["Si", 0.8341, 0.5006, 0.055], ["Si", 0.9997, 0.834, 0.0552], ["Si", 0.0004, 0.3342, 0.0546], ["C", 0.1667, 0.5, 0.0693], ["C", 0.3333, 0.8333, 0.0693], ["C", 0.1667, 1.0, 0.0693], ["C", 0.3333, 0.3333, 0.0693], ["C", 0.5, 0.6667, 0.0693], ["C", 0.5, 0.1667, 0.0693], ["C", 0.6667, 0.5, 0.0693], ["C", 0.8333, 0.8333, 0.0693], ["C", 0.6667, 1.0, 0.0693], ["C", 0.8333, 0.3333, 0.0693], ["C", 0.0, 0.6667, 0.0693], ["C", 0.0, 0.1667, 0.0693], ["Si", 0.1667, 0.5, 0.1111], ["Si", 0.3333, 0.8333, 0.1111], ["Si", 0.1667, 1.0, 0.1111], ["Si", 0.3333, 0.3333, 0.1111], ["Si", 0.5, 0.6667, 0.1111], ["Si", 0.5, 0.1667, 0.1111], ["Si", 0.6667, 0.5, 0.1111], ["Si", 0.8333, 0.8333, 0.1111], ["Si", 0.6667, 1.0, 0.1111], ["Si", 0.8333, 0.3333, 0.1111], ["Si", 0.0, 0.6667, 0.1111], ["Si", 0.0, 0.1667, 0.1111], ["C", 0.1667, 0.6667, 0.125], ["C", 0.3333, 0.0, 0.125], ["C", 0.1667, 0.1667, 0.125], ["C", 0.3333, 0.5, 0.125], ["C", 0.5, 0.8333, 0.125], ["C", 0.5, 0.3333, 0.125], ["C", 0.6667, 0.6667, 0.125], ["C", 0.8333, 0.0, 0.125], ["C", 0.6667, 0.1667, 0.125], ["C", 0.8333, 0.5, 0.125], ["C", 0.0, 0.8333, 0.125], ["C", 0.0, 0.3333, 0.125], ["Si", 0.1667, 0.6667, 0.1667], ["Si", 0.3333, 0.0, 0.1667], ["Si", 0.1667, 0.1667, 0.1667], ["Si", 0.3333, 0.5, 0.1667], ["Si", 0.5, 0.8333, 0.1667], ["Si", 0.5, 0.3333, 0.1667], ["Si", 0.6667, 0.6667, 0.1667], ["Si", 0.8333, 0.0, 0.1667], ["Si", 0.6667, 0.1667, 0.1667], ["Si", 0.8333, 0.5, 0.1667], ["Si", 0.0, 0.8333, 0.1667], ["Si", 0.0, 0.3333, 0.1667], ["C", 1.0, 0.5, 0.1804], ["C", 0.1667, 0.8333, 0.1804], ["C", 0.0, 0.0, 0.1804], ["C", 0.1667, 0.3333, 0.1804], ["C", 0.3333, 0.6667, 0.1804], ["C", 0.3333, 0.1667, 0.1804], ["C", 0.5, 0.5, 0.1804], ["C", 0.6667, 0.8333, 0.1804], ["C", 0.5, 1.0, 0.1804], ["C", 0.6667, 0.3333, 0.1804], ["C", 0.8333, 0.6667, 0.1804], ["C", 0.8333, 0.1667, 0.1804], ["Si", 1.0, 0.5, 0.2222], ["Si", 0.1667, 0.8333, 0.2222], ["Si", 0.0, 0.0, 0.2222], ["Si", 0.1667, 0.3333, 0.2222], ["Si", 0.3333, 0.6667, 0.2222], ["Si", 0.3333, 0.1667, 0.2222], ["Si", 0.5, 0.5, 0.2222], ["Si", 0.6667, 0.8333, 0.2222], ["Si", 0.5, 1.0, 0.2222], ["Si", 0.6667, 0.3333, 0.2222], ["Si", 0.8333, 0.6667, 0.2222], ["Si", 0.8333, 0.1667, 0.2222], ["C", 0.1667, 0.6667, 0.2362], ["C", 0.3333, 0.0, 0.2362], ["C", 0.1667, 0.1667, 0.2362], ["C", 0.3333, 0.5, 0.2362], ["C", 0.5, 0.8333, 0.2362], ["C", 0.5, 0.3333, 0.2362], ["C", 0.6667, 0.6667, 0.2362], ["C", 0.8333, 0.0, 0.2362], ["C", 0.6667, 0.1667, 0.2362], ["C", 0.8333, 0.5, 0.2362], ["C", 0.0, 0.8333, 0.2362], ["C", 0.0, 0.3333, 0.2362], ["H", 0.1667, 0.6667, 0.2598], ["H", 0.3333, 0.0, 0.2598], ["H", 0.1667, 0.1667, 0.2598], ["H", 0.3333, 0.5, 0.2598], ["H", 0.5, 0.8333, 0.2598], ["H", 0.5, 0.3333, 0.2598], ["H", 0.6667, 0.6667, 0.2598], ["H", 0.8333, 0.0, 0.2598], ["H", 0.6667, 0.1667, 0.2598], ["H", 0.8333, 0.5, 0.2598], ["H", 0.0, 0.8333, 0.2598], ["H", 0.0, 0.3333, 0.2598], ["N", 0.1848, 0.442, 0.8484], ["O", 0.0271, 0.8212, 0.6955], ["Al", 0.9958, 0.1582, 0.6642], ["O", 0.6779, 0.1163, 0.8043], ["Ga", 0.6941, 0.0092, 0.7001], ["Ga", 0.1951, 0.4632, 0.7793], ["N", 0.3001, 0.837, 0.9177], ["O", 0.9165, 0.967, 0.8007], ["N", 0.773, 0.7994, 0.8545], ["O", 0.7063, 0.708, 0.6962], ["Ga", 0.8181, 0.3339, 0.6665], ["Ga", 0.9886, 0.5833, 0.7951], ["N", 0.7011, 0.9505, 0.7398], ["Ga", 0.5222, 0.9599, 0.827], ["Ga", 0.1515, 0.5025, 0.6659], ["O", 0.689, 0.5715, 0.9041], ["Ga", 0.3205, 0.2031, 0.7147], ["Ga", 0.8183, 0.9958, 0.9474], ["O", 0.8864, 0.4094, 0.8156], ["Ga", 0.6714, 0.5185, 0.9446], ["Ga", 0.7019, 0.7566, 0.8947], ["Ga", 0.2804, 0.6395, 0.8335], ["Ga", 0.5183, 0.453, 0.7734], ["N", 0.9108, 0.1611, 0.8561], ["N", 0.5003, 0.5022, 0.96], ["Ga", 0.077, 0.1212, 0.7805], ["O", 0.4633, 0.3632, 0.6923], ["N", 0.6336, 0.8131, 0.6434], ["O", 0.507, 0.0787, 0.7516], ["Ga", 0.2787, 0.8205, 0.7783], ["Ga", 0.5073, 0.1295, 0.666], ["O", 0.998, 0.0285, 0.9631], ["O", 0.3034, 0.0097, 0.8704], ["Ga", 0.4109, 0.5855, 0.9392], ["N", 0.1855, 0.6296, 0.7976], ["O", 0.19, 0.8471, 0.9654], ["O", 0.3136, 0.6646, 0.6394], ["Al", 0.2003, 0.8237, 0.8839], ["Ga", 0.6003, 0.6848, 0.8305], ["O", 0.2939, 0.2193, 0.8513], ["O", 0.0873, 0.1456, 0.741], ["Al", 0.1713, 0.1648, 0.9427], ["N", 0.9882, 0.4978, 0.645], ["Ga", 0.6496, 0.5096, 0.7034], ["O", 0.8299, 0.6626, 0.9631], ["O", 0.5597, 0.3156, 0.7933], ["O", 0.8076, 0.9557, 0.9079], ["O", 0.1837, 0.0298, 0.9188], ["O", 0.6043, 0.5662, 0.7408], ["O", 0.493, 0.8754, 0.6925], ["O", 0.0173, 0.7106, 0.8786], ["O", 0.3603, 0.4557, 0.7939], ["O", 0.196, 0.8948, 0.7513], ["O", 0.0005, 0.0078, 0.6414], ["Ga", 0.3418, 0.3306, 0.6597], ["Ga", 0.6886, 0.0931, 0.7616], ["Al", 0.4632, 0.7437, 0.6647], ["O", 0.4793, 0.49, 0.6401], ["Ga", 0.9735, 0.649, 0.6709], ["O", 0.6753, 0.344, 0.9623], ["Ga", 0.329, 0.3889, 0.8343], ["O", 0.8474, 0.2636, 0.7431], ["Al", 0.4108, 0.1427, 0.7763], ["O", 0.3966, 0.2674, 0.7508], ["O", 0.8433, 0.6899, 0.6436], ["O", 0.1672, 0.3331, 0.6414], ["O", 0.3581, 0.7785, 0.7444], ["O", 0.1774, 0.3142, 0.9629], ["Ga", 0.2609, 0.045, 0.8302], ["O", 0.0298, 0.5331, 0.9624], ["O", 0.4817, 0.7645, 0.8221], ["Ga", 0.6002, 0.4473, 0.8702], ["O", 0.5228, 0.7196, 0.9085], ["N", 0.496, 0.5239, 0.8544], ["O", 0.1711, 0.2396, 0.9041], ["N", 0.1315, 0.456, 0.7414], ["Al", 0.322, 0.0026, 0.9399], ["Ga", 0.9906, 0.3169, 0.8309], ["Ga", 0.0183, 0.2616, 0.7283], ["O", 0.6677, 0.6546, 0.7951], ["Ga", 0.1829, 0.4043, 0.8893], ["O", 0.6506, 0.307, 0.6424], ["N", 0.5697, 0.986, 0.8691], ["O", 0.499, 0.0288, 0.9646], ["Ga", 0.4388, 0.8219, 0.8935], ["N", 0.3712, 0.9783, 0.8069], ["O", 0.6716, 0.8374, 0.9647], ["Al", 0.198, 0.1051, 0.8829], ["O", 0.8556, 0.0063, 0.685], ["O", 0.063, 0.2795, 0.7962], ["O", 0.337, 0.1658, 0.6402], ["Ga", 0.7073, 0.7796, 0.7343], ["O", 0.0108, 0.3074, 0.6879], ["O", 0.4847, 0.9909, 0.6395], ["Ga", 0.9345, 0.4648, 0.7277], ["N", 0.6277, 0.2994, 0.8584], ["Ga", 0.9042, 0.9995, 0.8411], ["Ga", 0.7936, 0.8277, 0.6636], ["Ga", 0.3992, 0.9437, 0.721], ["O", 0.2889, 0.747, 0.8642], ["O", 0.3086, 0.1452, 0.9648], ["O", 0.8864, 0.8117, 0.7514], ["Ga", 0.1726, 0.9813, 0.671], ["O", 0.7983, 0.1481, 0.964], ["O", 0.9607, 0.6101, 0.7547], ["O", 0.1772, 0.1697, 0.6833], ["O", 0.2413, 0.5382, 0.9176], ["Ga", 0.2633, 0.618, 0.7203], ["O", 0.0661, 0.9774, 0.8533], ["O", 0.7434, 0.197, 0.9113], ["Ga", 0.5281, 0.1351, 0.882], ["O", 0.859, 0.1834, 0.6411], ["N", 0.3492, 0.053, 0.695], ["O", 0.6776, 0.1677, 0.6875], ["Ga", 0.7677, 0.0888, 0.8844], ["O", 0.4833, 0.1521, 0.9202], ["O", 0.1106, 0.6142, 0.6972], ["N", 0.8175, 0.4845, 0.696], ["O", 0.343, 0.6766, 0.9656], ["O", 0.2366, 0.1168, 0.7945], ["O", 0.9495, 0.7228, 0.8116], ["Al", 0.0251, 0.79, 0.7349], ["Ga", 0.682, 0.2901, 0.8193], ["Ga", 0.1897, 0.6793, 0.9437], ["O", 0.1502, 0.839, 0.6428], ["Al", 0.6423, 0.1788, 0.9427], ["O", 0.3391, 0.5777, 0.6871], ["Ga", 0.9363, 0.7672, 0.8521], ["Al", 0.8506, 0.7837, 0.7891]]}, "structure_after_r2scan": {"lattice_angstrom": [[9.228, 5.328, 0.0], [-9.228, 5.328, 0.0], [0.0, 0.0, 45.319]], "sites_fractional": [["Si", 0.9972, 0.4981, 0.6061], ["Si", 0.1645, 0.8339, 0.6058], ["Si", 0.9991, 0.9988, 0.6043], ["Si", 0.1669, 0.3334, 0.6035], ["Si", 0.3288, 0.6658, 0.6034], ["Si", 0.3339, 0.1637, 0.6034], ["Si", 0.4978, 0.4984, 0.6045], ["Si", 0.6584, 0.828, 0.6063], ["Si", 0.4975, 0.9965, 0.6041], ["Si", 0.6626, 0.3269, 0.6056], ["Si", 0.833, 0.6682, 0.6062], ["Si", 0.8357, 0.1655, 0.6051], ["C", 0.1618, 0.666, 0.5914], ["C", 0.3307, 0.9972, 0.5905], ["C", 0.1664, 0.1659, 0.5909], ["C", 0.3317, 0.4997, 0.5903], ["C", 0.4964, 0.8306, 0.5904], ["C", 0.4998, 0.3316, 0.5909], ["C", 0.6661, 0.6649, 0.5916], ["C", 0.8304, 0.9964, 0.5917], ["C", 0.6674, 0.1644, 0.5912], ["C", 0.83, 0.4982, 0.5929], ["C", 0.9987, 0.8326, 0.5911], ["C", 0.0004, 0.3339, 0.5909], ["Si", 0.1654, 0.6666, 0.5495], ["Si", 0.3324, 0.999, 0.5491], ["Si", 0.1665, 0.1664, 0.549], ["Si", 0.333, 0.5, 0.5489], ["Si", 0.4997, 0.8329, 0.5491], ["Si", 0.5005, 0.3331, 0.5492], ["Si", 0.667, 0.6664, 0.5497], ["Si", 0.8323, 0.9989, 0.5497], ["Si", 0.6671, 0.1662, 0.5494], ["Si", 0.8325, 0.4997, 0.55], ["Si", 0.9996, 0.8331, 0.5494], ["Si", 0.0002, 0.3339, 0.5492], ["C", 0.1667, 0.5, 0.5354], ["C", 0.3333, 0.8333, 0.5354], ["C", 0.1667, 1.0, 0.5354], ["C", 0.3333, 0.3333, 0.5354], ["C", 0.5, 0.6667, 0.5354], ["C", 0.5, 0.1667, 0.5354], ["C", 0.6667, 0.5, 0.5354], ["C", 0.8333, 0.8333, 0.5354], ["C", 0.6667, 1.0, 0.5354], ["C", 0.8333, 0.3333, 0.5354], ["C", 0.0, 0.6667, 0.5354], ["C", 0.0, 0.1667, 0.5354], ["Si", 0.1667, 0.5, 0.4936], ["Si", 0.3333, 0.8333, 0.4936], ["Si", 0.1667, 1.0, 0.4936], ["Si", 0.3333, 0.3333, 0.4936], ["Si", 0.5, 0.6667, 0.4936], ["Si", 0.5, 0.1667, 0.4936], ["Si", 0.6667, 0.5, 0.4936], ["Si", 0.8333, 0.8333, 0.4936], ["Si", 0.6667, 1.0, 0.4936], ["Si", 0.8333, 0.3333, 0.4936], ["Si", 0.0, 0.6667, 0.4936], ["Si", 0.0, 0.1667, 0.4936], ["C", 0.1667, 0.6667, 0.4797], ["C", 0.3333, 0.0, 0.4797], ["C", 0.1667, 0.1667, 0.4797], ["C", 0.3333, 0.5, 0.4797], ["C", 0.5, 0.8333, 0.4797], ["C", 0.5, 0.3333, 0.4797], ["C", 0.6667, 0.6667, 0.4797], ["C", 0.8333, 0.0, 0.4797], ["C", 0.6667, 0.1667, 0.4797], ["C", 0.8333, 0.5, 0.4797], ["C", 0.0, 0.8333, 0.4797], ["C", 0.0, 0.3333, 0.4797], ["Si", 0.1667, 0.6667, 0.438], ["Si", 0.3333, 0.0, 0.438], ["Si", 0.1667, 0.1667, 0.438], ["Si", 0.3333, 0.5, 0.438], ["Si", 0.5, 0.8333, 0.438], ["Si", 0.5, 0.3333, 0.438], ["Si", 0.6667, 0.6667, 0.438], ["Si", 0.8333, 0.0, 0.438], ["Si", 0.6667, 0.1667, 0.438], ["Si", 0.8333, 0.5, 0.438], ["Si", 0.0, 0.8333, 0.438], ["Si", 0.0, 0.3333, 0.438], ["C", 1.0, 0.5, 0.4243], ["C", 0.1667, 0.8333, 0.4243], ["C", 0.0, 0.0, 0.4243], ["C", 0.1667, 0.3333, 0.4243], ["C", 0.3333, 0.6667, 0.4243], ["C", 0.3333, 0.1667, 0.4243], ["C", 0.5, 0.5, 0.4243], ["C", 0.6667, 0.8333, 0.4243], ["C", 0.5, 1.0, 0.4243], ["C", 0.6667, 0.3333, 0.4243], ["C", 0.8333, 0.6667, 0.4243], ["C", 0.8333, 0.1667, 0.4243], ["Si", 1.0, 0.5, 0.3825], ["Si", 0.1667, 0.8333, 0.3825], ["Si", 0.0, 0.0, 0.3825], ["Si", 0.1667, 0.3333, 0.3825], ["Si", 0.3333, 0.6667, 0.3825], ["Si", 0.3333, 0.1667, 0.3825], ["Si", 0.5, 0.5, 0.3825], ["Si", 0.6667, 0.8333, 0.3825], ["Si", 0.5, 1.0, 0.3825], ["Si", 0.6667, 0.3333, 0.3825], ["Si", 0.8333, 0.6667, 0.3825], ["Si", 0.8333, 0.1667, 0.3825], ["C", 0.1667, 0.6667, 0.3685], ["C", 0.3333, 0.0, 0.3685], ["C", 0.1667, 0.1667, 0.3685], ["C", 0.3333, 0.5, 0.3685], ["C", 0.5, 0.8333, 0.3685], ["C", 0.5, 0.3333, 0.3685], ["C", 0.6667, 0.6667, 0.3685], ["C", 0.8333, 0.0, 0.3685], ["C", 0.6667, 0.1667, 0.3685], ["C", 0.8333, 0.5, 0.3685], ["C", 0.0, 0.8333, 0.3685], ["C", 0.0, 0.3333, 0.3685], ["H", 0.1667, 0.6667, 0.3449], ["H", 0.3333, 0.0, 0.3449], ["H", 0.1667, 0.1667, 0.3449], ["H", 0.3333, 0.5, 0.3449], ["H", 0.5, 0.8333, 0.3449], ["H", 0.5, 0.3333, 0.3449], ["H", 0.6667, 0.6667, 0.3449], ["H", 0.8333, 0.0, 0.3449], ["H", 0.6667, 0.1667, 0.3449], ["H", 0.8333, 0.5, 0.3449], ["H", 0.0, 0.8333, 0.3449], ["H", 0.0, 0.3333, 0.3449], ["Si", 0.0069, 0.5062, 0.9977], ["Si", 0.1709, 0.8361, 0.001], ["Si", 0.0015, 0.0039, 0.0003], ["Si", 0.1686, 0.3297, 0.9979], ["Si", 0.3364, 0.6679, 0.0019], ["Si", 0.3317, 0.1641, 0.0007], ["Si", 0.4993, 0.4998, 0.9982], ["Si", 0.6665, 0.8314, 0.0007], ["Si", 0.4996, 0.0027, 0.0008], ["Si", 0.6703, 0.3369, 0.0], ["Si", 0.8343, 0.6675, 0.999], ["Si", 0.8302, 0.1663, 0.0001], ["C", 0.1693, 0.6686, 0.0144], ["C", 0.3348, 0.0014, 0.0151], ["C", 0.1674, 0.1666, 0.0145], ["C", 0.3331, 0.4984, 0.0132], ["C", 0.5021, 0.8362, 0.014], ["C", 0.501, 0.3336, 0.0127], ["C", 0.6666, 0.6652, 0.0137], ["C", 0.8338, 0.0011, 0.0139], ["C", 0.6672, 0.1694, 0.014], ["C", 0.8374, 0.5021, 0.013], ["C", 0.001, 0.8354, 0.0126], ["C", 0.0012, 0.334, 0.0114], ["Si", 0.1667, 0.6666, 0.0557], ["Si", 0.3336, 0.0002, 0.0561], ["Si", 0.1665, 0.1666, 0.0557], ["Si", 0.3332, 0.4991, 0.0551], ["Si", 0.5003, 0.834, 0.0557], ["Si", 0.5002, 0.3336, 0.0551], ["Si", 0.6663, 0.6659, 0.0552], ["Si", 0.8336, 0.0002, 0.0556], ["Si", 0.6668, 0.1675, 0.0557], ["Si", 0.8342, 0.5002, 0.055], ["Si", 0.9998, 0.8336, 0.0551], ["Si", 0.0004, 0.3336, 0.0545], ["C", 0.1667, 0.5, 0.0693], ["C", 0.3333, 0.8333, 0.0693], ["C", 0.1667, 1.0, 0.0693], ["C", 0.3333, 0.3333, 0.0693], ["C", 0.5, 0.6667, 0.0693], ["C", 0.5, 0.1667, 0.0693], ["C", 0.6667, 0.5, 0.0693], ["C", 0.8333, 0.8333, 0.0693], ["C", 0.6667, 1.0, 0.0693], ["C", 0.8333, 0.3333, 0.0693], ["C", 0.0, 0.6667, 0.0693], ["C", 0.0, 0.1667, 0.0693], ["Si", 0.1667, 0.5, 0.1111], ["Si", 0.3333, 0.8333, 0.1111], ["Si", 0.1667, 1.0, 0.1111], ["Si", 0.3333, 0.3333, 0.1111], ["Si", 0.5, 0.6667, 0.1111], ["Si", 0.5, 0.1667, 0.1111], ["Si", 0.6667, 0.5, 0.1111], ["Si", 0.8333, 0.8333, 0.1111], ["Si", 0.6667, 1.0, 0.1111], ["Si", 0.8333, 0.3333, 0.1111], ["Si", 0.0, 0.6667, 0.1111], ["Si", 0.0, 0.1667, 0.1111], ["C", 0.1667, 0.6667, 0.125], ["C", 0.3333, 0.0, 0.125], ["C", 0.1667, 0.1667, 0.125], ["C", 0.3333, 0.5, 0.125], ["C", 0.5, 0.8333, 0.125], ["C", 0.5, 0.3333, 0.125], ["C", 0.6667, 0.6667, 0.125], ["C", 0.8333, 0.0, 0.125], ["C", 0.6667, 0.1667, 0.125], ["C", 0.8333, 0.5, 0.125], ["C", 0.0, 0.8333, 0.125], ["C", 0.0, 0.3333, 0.125], ["Si", 0.1667, 0.6667, 0.1667], ["Si", 0.3333, 0.0, 0.1667], ["Si", 0.1667, 0.1667, 0.1667], ["Si", 0.3333, 0.5, 0.1667], ["Si", 0.5, 0.8333, 0.1667], ["Si", 0.5, 0.3333, 0.1667], ["Si", 0.6667, 0.6667, 0.1667], ["Si", 0.8333, 0.0, 0.1667], ["Si", 0.6667, 0.1667, 0.1667], ["Si", 0.8333, 0.5, 0.1667], ["Si", 0.0, 0.8333, 0.1667], ["Si", 0.0, 0.3333, 0.1667], ["C", 1.0, 0.5, 0.1804], ["C", 0.1667, 0.8333, 0.1804], ["C", 0.0, 0.0, 0.1804], ["C", 0.1667, 0.3333, 0.1804], ["C", 0.3333, 0.6667, 0.1804], ["C", 0.3333, 0.1667, 0.1804], ["C", 0.5, 0.5, 0.1804], ["C", 0.6667, 0.8333, 0.1804], ["C", 0.5, 1.0, 0.1804], ["C", 0.6667, 0.3333, 0.1804], ["C", 0.8333, 0.6667, 0.1804], ["C", 0.8333, 0.1667, 0.1804], ["Si", 1.0, 0.5, 0.2222], ["Si", 0.1667, 0.8333, 0.2222], ["Si", 0.0, 0.0, 0.2222], ["Si", 0.1667, 0.3333, 0.2222], ["Si", 0.3333, 0.6667, 0.2222], ["Si", 0.3333, 0.1667, 0.2222], ["Si", 0.5, 0.5, 0.2222], ["Si", 0.6667, 0.8333, 0.2222], ["Si", 0.5, 1.0, 0.2222], ["Si", 0.6667, 0.3333, 0.2222], ["Si", 0.8333, 0.6667, 0.2222], ["Si", 0.8333, 0.1667, 0.2222], ["C", 0.1667, 0.6667, 0.2362], ["C", 0.3333, 0.0, 0.2362], ["C", 0.1667, 0.1667, 0.2362], ["C", 0.3333, 0.5, 0.2362], ["C", 0.5, 0.8333, 0.2362], ["C", 0.5, 0.3333, 0.2362], ["C", 0.6667, 0.6667, 0.2362], ["C", 0.8333, 0.0, 0.2362], ["C", 0.6667, 0.1667, 0.2362], ["C", 0.8333, 0.5, 0.2362], ["C", 0.0, 0.8333, 0.2362], ["C", 0.0, 0.3333, 0.2362], ["H", 0.1667, 0.6667, 0.2598], ["H", 0.3333, 0.0, 0.2598], ["H", 0.1667, 0.1667, 0.2598], ["H", 0.3333, 0.5, 0.2598], ["H", 0.5, 0.8333, 0.2598], ["H", 0.5, 0.3333, 0.2598], ["H", 0.6667, 0.6667, 0.2598], ["H", 0.8333, 0.0, 0.2598], ["H", 0.6667, 0.1667, 0.2598], ["H", 0.8333, 0.5, 0.2598], ["H", 0.0, 0.8333, 0.2598], ["H", 0.0, 0.3333, 0.2598], ["N", 0.1942, 0.4332, 0.8477], ["O", 0.0387, 0.8162, 0.6953], ["Al", 0.0007, 0.1555, 0.6637], ["O", 0.6847, 0.1083, 0.804], ["Ga", 0.7001, 0.0037, 0.6995], ["Ga", 0.2046, 0.4547, 0.779], ["N", 0.304, 0.8307, 0.9175], ["O", 0.9232, 0.9577, 0.8006], ["N", 0.7795, 0.7918, 0.8547], ["O", 0.7176, 0.7049, 0.6958], ["Ga", 0.8241, 0.3301, 0.666], ["Ga", 0.9984, 0.5753, 0.7945], ["N", 0.7089, 0.9452, 0.7393], ["Ga", 0.5291, 0.9518, 0.8269], ["Ga", 0.1575, 0.4968, 0.6652], ["O", 0.691, 0.5628, 0.9043], ["Ga", 0.3352, 0.198, 0.7138], ["Ga", 0.8192, 0.9903, 0.9478], ["O", 0.8953, 0.4011, 0.8149], ["Ga", 0.6726, 0.5135, 0.9451], ["Ga", 0.7049, 0.7477, 0.8947], ["Ga", 0.2888, 0.6314, 0.8333], ["Ga", 0.5271, 0.4446, 0.7727], ["N", 0.916, 0.1533, 0.8558], ["N", 0.5011, 0.497, 0.9599], ["Ga", 0.0843, 0.112, 0.7804], ["O", 0.4767, 0.3575, 0.6916], ["N", 0.6401, 0.8111, 0.6434], ["O", 0.515, 0.0707, 0.7512], ["Ga", 0.2883, 0.8121, 0.7778], ["Ga", 0.5156, 0.1286, 0.6656], ["O", 0.9991, 0.025, 0.9629], ["O", 0.3048, 0.9972, 0.87], ["Ga", 0.41, 0.5783, 0.9394], ["N", 0.1948, 0.6214, 0.7973], ["O", 0.1922, 0.8428, 0.9652], ["O", 0.3181, 0.6616, 0.6397], ["Al", 0.2046, 0.8133, 0.8835], ["Ga", 0.6082, 0.6775, 0.8302], ["O", 0.3036, 0.2113, 0.851], ["O", 0.0881, 0.133, 0.7411], ["Al", 0.1737, 0.1593, 0.9426], ["N", 0.9942, 0.4949, 0.6449], ["Ga", 0.6615, 0.5065, 0.7032], ["O", 0.8299, 0.6603, 0.9631], ["O", 0.568, 0.3071, 0.7928], ["O", 0.8101, 0.9472, 0.9083], ["O", 0.1847, 0.0209, 0.9189], ["O", 0.6139, 0.5602, 0.7405], ["O", 0.5003, 0.8661, 0.6923], ["O", 0.0222, 0.7, 0.8777], ["O", 0.3696, 0.4462, 0.7933], ["O", 0.2057, 0.8879, 0.7512], ["O", 0.004, 0.0055, 0.6412], ["Ga", 0.3483, 0.3281, 0.6599], ["Ga", 0.6983, 0.0891, 0.7611], ["Al", 0.4696, 0.7334, 0.6645], ["O", 0.482, 0.4882, 0.6401], ["Ga", 0.9806, 0.6453, 0.6701], ["O", 0.6763, 0.3391, 0.9623], ["Ga", 0.3375, 0.3793, 0.8335], ["O", 0.8568, 0.2594, 0.7428], ["Al", 0.4179, 0.134, 0.7759], ["O", 0.4045, 0.2594, 0.7504], ["O", 0.8481, 0.6867, 0.6433], ["O", 0.1697, 0.3291, 0.6413], ["O", 0.3653, 0.7702, 0.7437], ["O", 0.1789, 0.3095, 0.9625], ["Ga", 0.2711, 0.0374, 0.8301], ["O", 0.0299, 0.5292, 0.9621], ["O", 0.4899, 0.757, 0.8217], ["Ga", 0.607, 0.439, 0.87], ["O", 0.5256, 0.7106, 0.9081], ["N", 0.504, 0.5149, 0.8535], ["O", 0.181, 0.2336, 0.9035], ["N", 0.143, 0.4467, 0.7412], ["Al", 0.324, 0.9973, 0.94], ["Ga", 0.9995, 0.3093, 0.8305], ["Ga", 0.0254, 0.2527, 0.728], ["O", 0.6768, 0.6469, 0.7951], ["Ga", 0.195, 0.3989, 0.8885], ["O", 0.6561, 0.3055, 0.6424], ["N", 0.5762, 0.9768, 0.8689], ["O", 0.4981, 0.0242, 0.9645], ["Ga", 0.4432, 0.8149, 0.8935], ["N", 0.3792, 0.9697, 0.8065], ["O", 0.6708, 0.8339, 0.9647], ["Al", 0.2066, 0.0962, 0.8828], ["O", 0.8627, 0.0031, 0.6848], ["O", 0.0722, 0.2711, 0.7961], ["O", 0.3405, 0.1632, 0.6401], ["Ga", 0.7184, 0.7759, 0.7339], ["O", 0.0167, 0.3022, 0.688], ["O", 0.488, 0.9889, 0.6395], ["Ga", 0.9476, 0.4608, 0.7263], ["N", 0.6371, 0.2931, 0.858], ["Ga", 0.9111, 0.9919, 0.8409], ["Ga", 0.8011, 0.8253, 0.6629], ["Ga", 0.4071, 0.9358, 0.7205], ["O", 0.2946, 0.7365, 0.8642], ["O", 0.3093, 0.14, 0.9646], ["O", 0.8954, 0.8032, 0.7512], ["Ga", 0.1827, 0.9785, 0.6706], ["O", 0.7975, 0.1439, 0.9635], ["O", 0.9732, 0.6038, 0.7542], ["O", 0.188, 0.168, 0.6837], ["O", 0.2439, 0.5302, 0.9168], ["Ga", 0.2731, 0.608, 0.72], ["O", 0.0719, 0.9708, 0.853], ["O", 0.7337, 0.1811, 0.9103], ["Ga", 0.5511, 0.1346, 0.8834], ["O", 0.8632, 0.1809, 0.641], ["N", 0.3582, 0.0465, 0.6946], ["O", 0.6842, 0.163, 0.6873], ["Ga", 0.7739, 0.0772, 0.8842], ["O", 0.4849, 0.1478, 0.9199], ["O", 0.1197, 0.6052, 0.6974], ["N", 0.8276, 0.4814, 0.6956], ["O", 0.3425, 0.6707, 0.9654], ["O", 0.2441, 0.1077, 0.7943], ["O", 0.9577, 0.714, 0.8113], ["Al", 0.0353, 0.7836, 0.7345], ["Ga", 0.6903, 0.2818, 0.819], ["Ga", 0.1907, 0.6767, 0.9441], ["O", 0.1545, 0.8356, 0.6424], ["Al", 0.6427, 0.1731, 0.9433], ["O", 0.347, 0.5671, 0.6866], ["Ga", 0.9436, 0.761, 0.8516], ["Al", 0.8592, 0.7751, 0.7888]]}, "definitions": "The barrier for holes is the channel's valence edge less the insulator's, and that for electrons is the insulator's conduction edge less the channel's. By our own rule, the glass's valence edge passes over one filled level for every 20 anions, which in oxides usually puts it 0.2 to 0.7 eV under the highest, and with nitrogen can put it further. Its conduction edge passes over up to as many empty levels that are spread over fewer than ten atoms.", "run_times": ["r²SCAN and HSE06 on the channel's crystal (8 atoms): 8 s on 16 vCPUs (Intel Xeon).", "melt, quench and vibrations of the glass with PET-MAD, 6 runs (130 atoms): 993 to 3,132 s each on 4 vCPUs (AMD EPYC, Intel Xeon).", "r²SCAN relaxation of the glass in the DFT code, 6 runs (130 atoms): 230 to 452 s each on 16 vCPUs (Intel Xeon).", "levels of the glass in the DFT code, once with HSE06 and twice with dielectric-dependent PBE0, 6 runs (130 atoms): 553 to 973 s each on 16 vCPUs (AMD EPYC, Intel Xeon).", "melt and quench of the insulator on the channel with PET-MAD, 10 runs (297 atoms): 1,329 to 4,866 s each on 16 vCPUs (AMD EPYC).", "r²SCAN relaxation of the stack in the DFT code, 10 runs (393 atoms): 196 to 638 s each on 16 vCPUs (Intel Xeon)."]}